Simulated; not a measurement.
{"formula": "La3Ni", "space_group": "Pnma", "property": "magnetic moments under pressure", "method": {"name": "r²SCAN, from cells of slightly less and more volume with the shape and atoms relaxed, at 0 K", "program": "dft", "known_error": "In our tests of r²SCAN on three strongly magnetic metals, the net moment's fall with pressure was within 12% of the measured one in two of them, but three times too small in YFe₂, and in 29 crystals whose d ln m/d ln V was 1 or more, another meta-GGA found no magnetic order in half, and typically differed by a factor of two in the rest."}, "caution": "The crystal's structure or ground state is in some doubt; see the notes after the results.", "structure": {"cell": {"a": 7.104, "b": 10.273, "c": 6.686}, "sites": [["La", "4c", 0.0429, 0.25, 0.1433], ["La", "8d", 0.1615, 0.0695, 0.6754], ["Ni", "4c", 0.379, 0.25, 0.9331]], "relaxed_in": "r²SCAN", "starting_structure": "a calculated one from the Materials Project"}, "values": {"log_moment_slope_with_log_volume": 22.1, "hydrostatic_bulk_modulus_GPa": 23.5}, "ground_state": {"method": "r²SCAN", "program": "dft", "energy_above_hull_meV_per_atom": 0, "magnetic_order": "ferromagnetic", "kind_of_order_is_decided_in_this_method": false}, "notes_on_the_results": {"notes": ["With 2% less and more volume (steps of 0.02 in ln V), and the shape and atoms relaxed, in the same magnetic order, the pressure changes by +0.50 and −0.44 GPa, which is a bulk modulus of 23.5 GPa. Each 1% of volume changes a by 0.35%, b by 0.52% and c by 0.12%.", "The integral of the spin density's size, which is 0.17 μB per atom, changes by −49.15% when squeezed and by +39.35% when stretched, so d ln m/d ln V is 22.12. The net moment changes by −0.186 and +0.186 μB per formula unit.", "The remaining notes are on the crystal's structure and ground state.", "The magnetic order is undecided, since the lowest states are too close to rank with confidence. DFT often gives a metal weak moments that the real one lacks, so this one's may not be real."]}, "run_times": {"this_property": ["r²SCAN relaxation in a fixed cell, 10 runs (16 atoms, 200 k-points, spin-polarised): from 3.7 min (3 steps) to 5.5 min (5 steps) on 16 vCPUs (AMD EPYC), summing to 46 min."]}}